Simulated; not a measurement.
{"material": "amorphous Mg₀.₈Si₀.₂O₁.₂ on GaN", "family": "amorphous insulators on GaN and silicon carbide", "design": {"channel": "GaN", "host": "Mg", "guest": "Si", "share": 0.2, "nitrogen": 0}, "what": "one periodic stack of amorphous Mg₀.₈Si₀.₂O₁.₂ and GaN(0001), with two interfaces", "formula": "Ga120Mg48H18N120O81Si12", "method": "Quenched from the melt with the learned potential PET-MAD, and partly relaxed in r²SCAN with the channel's inner planes held. The barriers use this stack's line-up, HSE06 edges for the channel, and dielectric-dependent PBE0 edges for the vibrating glass. The channel is two mirrored halves, whose backs are capped with hydrogen and face each other across a gap.", "check_against_measurements": {"summary": "Barriers for holes were compared with 18 photoemission values from three groups, mostly of simple oxides on GaN. A change of insulator within one group's values was 0.63 eV off, against 1.03 eV for predicting no change, but among the metal oxides alone it was hardly better than predicting no change. Barriers for electrons failed the same check (1.6 eV off, no better than no change), and oxynitrides, the interface's own dipole and the other properties are unchecked.", "properties": {"barrier for holes": {"bar": "missed, with an error in a change of 0.63 eV, where 0.5 was allowed and predicting no change gives 1.03", "least_change_taken_as_resolved": "0.65 eV"}}, "failed": {"barrier for electrons": "an error in a change of 1.63 eV, against a bar of 0.50 and 1.60 for predicting no change"}}, "known_limit": "Against 12 measured cases on GaN and SiC, ten of this method's conduction edges were within about 0.8 eV, as often high as low. MgO's was about 3 eV too low, and that of an oxide of Al and Ti 1.5 eV too high. So a change in the barrier for electrons between insulators was no better than predicting none.", "caveats": ["By our own rule, a cell is partly crystallised if its cations' strongest Bragg peak is over half a perfect crystal's. Glassy ones have 0.15 to 0.4 of it, and some lie between.", "The hybrid's gaps of these glasses can miss those of real films by about 2 eV either way. Silica's is 9.9 eV against a measured 8.9 (Afanas'ev and Stesmans, 2000), and MgO's barriers on GaN are 2.3 eV for holes and 0.1 for electrons, against a measured 1.2 and 2.8 (Supardan and colleagues, 2019)."], "why_null": "On GaN, this method put the conduction edge about 3 eV too low for MgO, and 1.5 eV too high for an oxide of Al and Ti, so it gives no barrier for electrons for insulators like those.", "against_photoemission": "This very pair wasn't compared. In the check's MgO on GaN, the insulator's conduction edge over the channel's valence edge is 2.91 eV below one group's measured value, and the barrier for holes is 1.12 eV above one group's measured value. This design may miss by another amount.", "quench_ps": 13.8, "partly_crystallised": false, "strongest_bragg_peak_of_the_cations": 0.203, "barriers_ev": {"electrons": null, "holes": 2.018}, "r2scan_gap_at_one_k_point_ev": 2.231, "largest_force_left_ev_angstrom": 0.093, "structure_from_learned_potential": {"lattice_angstrom": [[9.567, 5.524, 0.0], [-9.567, 5.524, 0.0], [0.0, 0.0, 46.473]], "sites_fractional": [["Ga", 0.0016, 0.4983, 0.6037], ["Ga", 0.1711, 0.8314, 0.6026], ["Ga", 0.0027, 0.9981, 0.6029], ["Ga", 0.1753, 0.3351, 0.602], ["Ga", 0.3337, 0.6671, 0.6038], ["Ga", 0.3359, 0.1641, 0.6018], ["Ga", 0.503, 0.5028, 0.6045], ["Ga", 0.6715, 0.8389, 0.6047], ["Ga", 0.5024, 0.9978, 0.6008], ["Ga", 0.669, 0.3387, 0.6033], ["Ga", 0.8406, 0.6714, 0.6046], ["Ga", 0.8402, 0.1672, 0.6044], ["N", 0.1668, 0.6647, 0.5895], ["N", 0.336, 0.9984, 0.5885], ["N", 0.1691, 0.1637, 0.5896], ["N", 0.3386, 0.5042, 0.5891], ["N", 0.5013, 0.8317, 0.5893], ["N", 0.5006, 0.3334, 0.5898], ["N", 0.6733, 0.6709, 0.5913], ["N", 0.8398, 0.003, 0.5896], ["N", 0.6713, 0.1688, 0.591], ["N", 0.8364, 0.5036, 0.5902], ["N", 0.0058, 0.834, 0.5898], ["N", 0.0045, 0.3332, 0.5898], ["Ga", 0.1668, 0.6661, 0.5477], ["Ga", 0.3333, 0.9996, 0.5469], ["Ga", 0.1665, 0.166, 0.5475], ["Ga", 0.3344, 0.501, 0.5477], ["Ga", 0.5001, 0.8323, 0.5476], ["Ga", 0.5002, 0.3338, 0.5477], ["Ga", 0.6677, 0.6674, 0.5486], ["Ga", 0.8339, 0.0004, 0.5478], ["Ga", 0.668, 0.1674, 0.5481], ["Ga", 0.8341, 0.5011, 0.548], ["Ga", 0.0005, 0.8331, 0.5477], ["Ga", 0.0003, 0.3332, 0.5479], ["N", 0.0, 0.5, 0.5341], ["N", 0.1667, 0.8333, 0.5341], ["N", 0.0, 0.0, 0.5341], ["N", 0.1667, 0.3333, 0.5341], ["N", 0.3333, 0.6667, 0.5341], ["N", 0.3333, 0.1667, 0.5341], ["N", 0.5, 0.5, 0.5341], ["N", 0.6667, 0.8333, 0.5341], ["N", 0.5, 0.0, 0.5341], ["N", 0.6667, 0.3333, 0.5341], ["N", 0.8333, 0.6667, 0.5341], ["N", 0.8333, 0.1667, 0.5341], ["Ga", 0.0, 0.5, 0.492], ["Ga", 0.1667, 0.8333, 0.492], ["Ga", 0.0, 0.0, 0.492], ["Ga", 0.1667, 0.3333, 0.492], ["Ga", 0.3333, 0.6667, 0.492], ["Ga", 0.3333, 0.1667, 0.492], ["Ga", 0.5, 0.5, 0.492], ["Ga", 0.6667, 0.8333, 0.492], ["Ga", 0.5, 0.0, 0.492], ["Ga", 0.6667, 0.3333, 0.492], ["Ga", 0.8333, 0.6667, 0.492], ["Ga", 0.8333, 0.1667, 0.492], ["N", 0.1667, 0.6667, 0.4782], ["N", 0.3333, 1.0, 0.4782], ["N", 0.1667, 0.1667, 0.4782], ["N", 0.3333, 0.5, 0.4782], ["N", 0.5, 0.8333, 0.4782], ["N", 0.5, 0.3333, 0.4782], ["N", 0.6667, 0.6667, 0.4782], ["N", 0.8333, 1.0, 0.4782], ["N", 0.6667, 0.1667, 0.4782], ["N", 0.8333, 0.5, 0.4782], ["N", 0.0, 0.8333, 0.4782], ["N", 1.0, 0.3333, 0.4782], ["Ga", 0.1667, 0.6667, 0.4361], ["Ga", 0.3333, 1.0, 0.4361], ["Ga", 0.1667, 0.1667, 0.4361], ["Ga", 0.3333, 0.5, 0.4361], ["Ga", 0.5, 0.8333, 0.4361], ["Ga", 0.5, 0.3333, 0.4361], ["Ga", 0.6667, 0.6667, 0.4361], ["Ga", 0.8333, 1.0, 0.4361], ["Ga", 0.6667, 0.1667, 0.4361], ["Ga", 0.8333, 0.5, 0.4361], ["Ga", 0.0, 0.8333, 0.4361], ["Ga", 1.0, 0.3333, 0.4361], ["N", 0.0, 0.5, 0.4223], ["N", 0.1667, 0.8333, 0.4223], ["N", 0.0, 0.0, 0.4223], ["N", 0.1667, 0.3333, 0.4223], ["N", 0.3333, 0.6667, 0.4223], ["N", 0.3333, 0.1667, 0.4223], ["N", 0.5, 0.5, 0.4223], ["N", 0.6667, 0.8333, 0.4223], ["N", 0.5, 0.0, 0.4223], ["N", 0.6667, 0.3333, 0.4223], ["N", 0.8333, 0.6667, 0.4223], ["N", 0.8333, 0.1667, 0.4223], ["Ga", 0.0, 0.5, 0.3802], ["Ga", 0.1667, 0.8333, 0.3802], ["Ga", 0.0, 0.0, 0.3802], ["Ga", 0.1667, 0.3333, 0.3802], ["Ga", 0.3333, 0.6667, 0.3802], ["Ga", 0.3333, 0.1667, 0.3802], ["Ga", 0.5, 0.5, 0.3802], ["Ga", 0.6667, 0.8333, 0.3802], ["Ga", 0.5, 0.0, 0.3802], ["Ga", 0.6667, 0.3333, 0.3802], ["Ga", 0.8333, 0.6667, 0.3802], ["Ga", 0.8333, 0.1667, 0.3802], ["N", 0.1667, 0.6667, 0.3664], ["N", 0.3333, 1.0, 0.3664], ["N", 0.1667, 0.1667, 0.3664], ["N", 0.3333, 0.5, 0.3664], ["N", 0.5, 0.8333, 0.3664], ["N", 0.5, 0.3333, 0.3664], ["N", 0.6667, 0.6667, 0.3664], ["N", 0.8333, 1.0, 0.3664], ["N", 0.6667, 0.1667, 0.3664], ["N", 0.8333, 0.5, 0.3664], ["N", 0.0, 0.8333, 0.3664], ["N", 1.0, 0.3333, 0.3664], ["H", 0.3333, 1.0, 0.3445], ["H", 0.1667, 0.1667, 0.3445], ["H", 0.3333, 0.5, 0.3445], ["H", 0.5, 0.8333, 0.3445], ["H", 0.6667, 0.6667, 0.3445], ["H", 0.6667, 0.1667, 0.3445], ["H", 0.8333, 0.5, 0.3445], ["H", 0.0, 0.8333, 0.3445], ["H", 1.0, 0.3333, 0.3445], ["Ga", 0.998, 0.4996, 0.0016], ["Ga", 0.1697, 0.837, 0.9998], ["Ga", 0.9957, 0.9993, 0.0011], ["Ga", 0.166, 0.332, 0.998], ["Ga", 0.3313, 0.6628, 0.0009], ["Ga", 0.3312, 0.1629, 0.9981], ["Ga", 0.4977, 0.498, 0.9988], ["Ga", 0.6669, 0.8288, 0.9994], ["Ga", 0.5014, 0.0004, 0.0008], ["Ga", 0.6671, 0.3361, 0.0024], ["Ga", 0.8331, 0.6676, 0.0026], ["Ga", 0.8326, 0.1668, 0.9986], ["N", 0.1647, 0.6675, 0.0138], ["N", 0.3352, 0.0009, 0.0139], ["N", 0.1663, 0.1647, 0.0134], ["N", 0.3307, 0.4967, 0.0139], ["N", 0.5008, 0.8323, 0.0136], ["N", 0.4966, 0.3295, 0.0132], ["N", 0.6644, 0.6631, 0.0144], ["N", 0.8291, 0.9992, 0.0139], ["N", 0.6676, 0.1683, 0.0138], ["N", 0.8337, 0.5012, 0.0154], ["N", 0.0016, 0.8342, 0.014], ["N", 0.9997, 0.3335, 0.0131], ["Ga", 0.1667, 0.6672, 0.0559], ["Ga", 0.3337, 0.0008, 0.0558], ["Ga", 0.1673, 0.167, 0.0553], ["Ga", 0.3327, 0.499, 0.0556], ["Ga", 0.5005, 0.8332, 0.0556], ["Ga", 0.4987, 0.3327, 0.0555], ["Ga", 0.6656, 0.666, 0.0561], ["Ga", 0.8324, 0.9999, 0.0557], ["Ga", 0.6673, 0.1666, 0.0559], ["Ga", 0.8337, 0.5002, 0.0569], ["Ga", 0.0009, 0.8339, 0.0561], ["Ga", 0.0004, 0.3329, 0.0554], ["N", 0.0, 0.5, 0.0697], ["N", 0.1667, 0.8333, 0.0697], ["N", 0.0, 0.0, 0.0697], ["N", 0.1667, 0.3333, 0.0697], ["N", 0.3333, 0.6667, 0.0697], ["N", 0.3333, 0.1667, 0.0697], ["N", 0.5, 0.5, 0.0697], ["N", 0.6667, 0.8333, 0.0697], ["N", 0.5, 0.0, 0.0697], ["N", 0.6667, 0.3333, 0.0697], ["N", 0.8333, 0.6667, 0.0697], ["N", 0.8333, 0.1667, 0.0697], ["Ga", 0.0, 0.5, 0.1118], ["Ga", 0.1667, 0.8333, 0.1118], ["Ga", 0.0, 0.0, 0.1118], ["Ga", 0.1667, 0.3333, 0.1118], ["Ga", 0.3333, 0.6667, 0.1118], ["Ga", 0.3333, 0.1667, 0.1118], ["Ga", 0.5, 0.5, 0.1118], ["Ga", 0.6667, 0.8333, 0.1118], ["Ga", 0.5, 0.0, 0.1118], ["Ga", 0.6667, 0.3333, 0.1118], ["Ga", 0.8333, 0.6667, 0.1118], ["Ga", 0.8333, 0.1667, 0.1118], ["N", 0.1667, 0.6667, 0.1255], ["N", 0.3333, 1.0, 0.1255], ["N", 0.1667, 0.1667, 0.1255], ["N", 0.3333, 0.5, 0.1255], ["N", 0.5, 0.8333, 0.1255], ["N", 0.5, 0.3333, 0.1255], ["N", 0.6667, 0.6667, 0.1255], ["N", 0.8333, 1.0, 0.1255], ["N", 0.6667, 0.1667, 0.1255], ["N", 0.8333, 0.5, 0.1255], ["N", 0.0, 0.8333, 0.1255], ["N", 1.0, 0.3333, 0.1255], ["Ga", 0.1667, 0.6667, 0.1677], ["Ga", 0.3333, 1.0, 0.1677], ["Ga", 0.1667, 0.1667, 0.1677], ["Ga", 0.3333, 0.5, 0.1677], ["Ga", 0.5, 0.8333, 0.1677], ["Ga", 0.5, 0.3333, 0.1677], ["Ga", 0.6667, 0.6667, 0.1677], ["Ga", 0.8333, 1.0, 0.1677], ["Ga", 0.6667, 0.1667, 0.1677], ["Ga", 0.8333, 0.5, 0.1677], ["Ga", 0.0, 0.8333, 0.1677], ["Ga", 1.0, 0.3333, 0.1677], ["N", 0.0, 0.5, 0.1814], ["N", 0.1667, 0.8333, 0.1814], ["N", 0.0, 0.0, 0.1814], ["N", 0.1667, 0.3333, 0.1814], ["N", 0.3333, 0.6667, 0.1814], ["N", 0.3333, 0.1667, 0.1814], ["N", 0.5, 0.5, 0.1814], ["N", 0.6667, 0.8333, 0.1814], ["N", 0.5, 0.0, 0.1814], ["N", 0.6667, 0.3333, 0.1814], ["N", 0.8333, 0.6667, 0.1814], ["N", 0.8333, 0.1667, 0.1814], ["Ga", 0.0, 0.5, 0.2235], ["Ga", 0.1667, 0.8333, 0.2235], ["Ga", 0.0, 0.0, 0.2235], ["Ga", 0.1667, 0.3333, 0.2235], ["Ga", 0.3333, 0.6667, 0.2235], ["Ga", 0.3333, 0.1667, 0.2235], ["Ga", 0.5, 0.5, 0.2235], ["Ga", 0.6667, 0.8333, 0.2235], ["Ga", 0.5, 0.0, 0.2235], ["Ga", 0.6667, 0.3333, 0.2235], ["Ga", 0.8333, 0.6667, 0.2235], ["Ga", 0.8333, 0.1667, 0.2235], ["N", 0.1667, 0.6667, 0.2373], ["N", 0.3333, 1.0, 0.2373], ["N", 0.1667, 0.1667, 0.2373], ["N", 0.3333, 0.5, 0.2373], ["N", 0.5, 0.8333, 0.2373], ["N", 0.5, 0.3333, 0.2373], ["N", 0.6667, 0.6667, 0.2373], ["N", 0.8333, 1.0, 0.2373], ["N", 0.6667, 0.1667, 0.2373], ["N", 0.8333, 0.5, 0.2373], ["N", 0.0, 0.8333, 0.2373], ["N", 1.0, 0.3333, 0.2373], ["H", 0.3333, 1.0, 0.2593], ["H", 0.1667, 0.1667, 0.2593], ["H", 0.3333, 0.5, 0.2593], ["H", 0.5, 0.8333, 0.2593], ["H", 0.6667, 0.6667, 0.2593], ["H", 0.6667, 0.1667, 0.2593], ["H", 0.8333, 0.5, 0.2593], ["H", 0.0, 0.8333, 0.2593], ["H", 1.0, 0.3333, 0.2593], ["Mg", 0.6083, 0.3752, 0.905], ["O", 0.6668, 0.4712, 0.8672], ["O", 0.3192, 0.9106, 0.8978], ["O", 0.6722, 0.347, 0.6431], ["Si", 0.0647, 0.6151, 0.7249], ["Mg", 0.5086, 0.829, 0.6625], ["O", 0.1546, 0.3059, 0.9592], ["O", 0.1203, 0.358, 0.8051], ["Mg", 0.2117, 0.8931, 0.7184], ["O", 0.4327, 0.6281, 0.8559], ["Mg", 0.744, 0.3891, 0.8405], ["O", 0.7084, 0.3645, 0.9625], ["Mg", 0.499, 0.831, 0.9487], ["O", 0.7598, 0.5365, 0.8102], ["O", 0.4944, 0.4951, 0.643], ["O", 0.9545, 0.4625, 0.8464], ["Si", 0.0026, 0.0066, 0.8953], ["O", 0.2252, 0.7201, 0.7132], ["O", 0.815, 0.8242, 0.6844], ["O", 0.9722, 0.9815, 0.9615], ["Mg", 0.829, 0.6424, 0.8855], ["Mg", 0.3818, 0.7633, 0.8781], ["Mg", 0.9341, 0.3068, 0.8214], ["Mg", 0.6765, 0.1846, 0.9441], ["Si", 0.6892, 0.1213, 0.7157], ["O", 0.7832, 0.4773, 0.751], ["Si", 0.0529, 0.6297, 0.8413], ["O", 0.0144, 0.8748, 0.9092], ["O", 0.5172, 0.0082, 0.9606], ["O", 0.7471, 0.7734, 0.8373], ["O", 0.6974, 0.6946, 0.9044], ["O", 0.8314, 0.1711, 0.9591], ["O", 0.9115, 0.9242, 0.7397], ["O", 0.7937, 0.3137, 0.7956], ["O", 0.6781, 0.8889, 0.6415], ["Mg", 0.84, 0.0191, 0.6681], ["O", 0.4825, 0.7496, 0.9117], ["O", 0.3392, 0.3355, 0.8419], ["Mg", 0.5306, 0.7446, 0.8228], ["O", 0.3253, 0.6744, 0.9619], ["Mg", 0.0333, 0.3368, 0.6589], ["O", 0.9066, 0.0263, 0.7911], ["O", 0.3308, 0.6731, 0.6436], ["O", 0.0279, 0.7227, 0.7424], ["O", 0.8514, 0.2287, 0.7251], ["Si", 0.3405, 0.2005, 0.8268], ["Mg", 0.8958, 0.9776, 0.8327], ["O", 0.331, 0.1087, 0.8564], ["O", 0.0349, 0.0088, 0.8617], ["Si", 0.7249, 0.6624, 0.8119], ["Si", 0.6673, 0.4842, 0.7293], ["Mg", 0.3176, 0.0651, 0.7774], ["O", 0.3536, 0.9155, 0.7803], ["O", 0.5248, 0.3523, 0.7431], ["O", 0.0547, 0.868, 0.6907], ["O", 0.6362, 0.1798, 0.8475], ["O", 0.3508, 0.6421, 0.7973], ["Mg", 0.8596, 0.3464, 0.7566], ["O", 0.86, 0.997, 0.9072], ["Si", 0.6682, 0.0534, 0.8418], ["Si", 0.3357, 0.9908, 0.6548], ["O", 0.8877, 0.6934, 0.6453], ["Mg", 0.4832, 0.0766, 0.8769], ["O", 0.8145, 0.5065, 0.916], ["O", 0.4854, 0.0035, 0.6423], ["O", 0.3522, 0.9966, 0.6887], ["Mg", 0.0847, 0.0758, 0.7235], ["O", 0.5522, 0.1811, 0.913], ["Mg", 0.3228, 0.3177, 0.9419], ["Mg", 0.1684, 0.6789, 0.9478], ["Mg", 0.1544, 0.639, 0.6668], ["O", 0.4659, 0.2335, 0.8042], ["Mg", 0.5264, 0.5304, 0.8714], ["O", 0.6325, 0.2003, 0.6944], ["O", 0.2607, 0.0726, 0.7374], ["O", 0.8467, 0.1825, 0.6449], ["Mg", 0.2693, 0.7604, 0.8052], ["Mg", 0.5294, 0.6391, 0.7638], ["O", 0.1906, 0.3316, 0.641], ["Mg", 0.318, 0.6092, 0.7142], ["Mg", 0.6604, 0.7966, 0.7098], ["O", 0.4292, 0.3927, 0.904], ["O", 0.9961, 0.9767, 0.6437], ["O", 0.3582, 0.5184, 0.7446], ["O", 0.9762, 0.5653, 0.6958], ["Mg", 0.5311, 0.6181, 0.9316], ["O", 0.1869, 0.8535, 0.9594], ["O", 0.2056, 0.8424, 0.643], ["Si", 0.8251, 0.8983, 0.769], ["Mg", 0.8214, 0.8133, 0.9396], ["Mg", 0.6684, 0.174, 0.6555], ["O", 0.0334, 0.157, 0.6892], ["O", 0.5837, 0.9449, 0.8689], ["Mg", 0.4485, 0.1683, 0.7143], ["Mg", 0.6659, 0.8518, 0.8926], ["Mg", 0.0979, 0.1871, 0.7865], ["O", 0.6793, 0.6378, 0.7345], ["O", 0.1738, 0.4657, 0.6887], ["Mg", 0.2096, 0.4874, 0.7722], ["O", 0.6605, 0.8502, 0.7609], ["O", 0.83, 0.653, 0.962], ["Mg", 0.3391, 0.3377, 0.7323], ["Mg", 0.0523, 0.3087, 0.7171], ["O", 0.4809, 0.4773, 0.9604], ["O", 0.3157, 0.142, 0.9573], ["Mg", 0.5354, 0.3811, 0.6673], ["O", 0.1408, 0.2497, 0.7466], ["Si", 0.8349, 0.5153, 0.95], ["O", 0.9995, 0.491, 0.6432], ["O", 0.0617, 0.4922, 0.7458], ["Mg", 0.159, 0.8925, 0.8742], ["O", 0.136, 0.1458, 0.9103], ["O", 0.6813, 0.9882, 0.6976], ["O", 0.9853, 0.5312, 0.9607], ["O", 0.6532, 0.7996, 0.9599], ["O", 0.5978, 0.9464, 0.8144], ["Mg", 0.2006, 0.1897, 0.6655], ["Mg", 0.3494, 0.5168, 0.662], ["O", 0.4801, 0.6885, 0.6913], ["Mg", 0.9207, 0.6357, 0.7793], ["O", 0.0635, 0.6631, 0.8065], ["Mg", 0.2984, 0.4865, 0.8282], ["Mg", 0.64, 0.354, 0.784], ["O", 0.6914, 0.4799, 0.6953], ["Mg", 0.2862, 0.24, 0.8805], ["Si", 0.9432, 0.8379, 0.6647], ["O", 0.3668, 0.284, 0.6926], ["O", 0.8318, 0.7639, 0.7852], ["Mg", 0.8384, 0.5026, 0.6653], ["Mg", 0.5459, 0.961, 0.7749], ["Mg", 0.9821, 0.1523, 0.9429], ["Mg", 0.3874, 0.0276, 0.9352], ["O", 0.5656, 0.6015, 0.802], ["O", 0.2059, 0.1129, 0.8053], ["O", 0.3213, 0.1236, 0.6421], ["O", 0.2228, 0.7098, 0.8488], ["O", 0.5901, 0.0906, 0.7436], ["O", 0.9958, 0.7148, 0.8603], ["Mg", 0.1298, 0.9825, 0.9443], ["O", 0.8369, 0.1163, 0.8412], ["Mg", 0.8929, 0.7602, 0.7196]]}, "structure_after_r2scan": {"lattice_angstrom": [[9.567, 5.524, 0.0], [-9.567, 5.524, 0.0], [0.0, 0.0, 46.473]], "sites_fractional": [["Ga", 0.0009, 0.4987, 0.604], ["Ga", 0.1702, 0.8316, 0.6029], ["Ga", 0.0015, 0.9981, 0.6031], ["Ga", 0.1746, 0.3356, 0.6022], ["Ga", 0.333, 0.6673, 0.6042], ["Ga", 0.3346, 0.1641, 0.6021], ["Ga", 0.5021, 0.5033, 0.6047], ["Ga", 0.6702, 0.8396, 0.6048], ["Ga", 0.501, 0.9979, 0.6012], ["Ga", 0.6681, 0.3394, 0.6034], ["Ga", 0.8398, 0.6718, 0.6048], ["Ga", 0.8391, 0.1677, 0.6046], ["N", 0.1663, 0.6652, 0.5897], ["N", 0.335, 0.9987, 0.5886], ["N", 0.1682, 0.164, 0.5898], ["N", 0.3378, 0.5046, 0.5893], ["N", 0.5001, 0.8322, 0.5894], ["N", 0.4994, 0.3336, 0.5899], ["N", 0.6727, 0.6715, 0.5914], ["N", 0.8391, 0.0035, 0.5897], ["N", 0.6701, 0.169, 0.5911], ["N", 0.836, 0.5042, 0.5903], ["N", 0.0052, 0.8343, 0.5899], ["N", 0.0038, 0.3337, 0.5899], ["Ga", 0.1668, 0.6662, 0.5479], ["Ga", 0.3332, 0.9996, 0.5471], ["Ga", 0.1664, 0.1661, 0.5477], ["Ga", 0.3344, 0.5012, 0.5478], ["Ga", 0.4998, 0.8323, 0.5478], ["Ga", 0.5, 0.3339, 0.5479], ["Ga", 0.6677, 0.6676, 0.5488], ["Ga", 0.8339, 0.0006, 0.548], ["Ga", 0.6678, 0.1674, 0.5482], ["Ga", 0.8342, 0.5012, 0.5482], ["Ga", 0.0005, 0.8332, 0.5478], ["Ga", 0.0003, 0.3334, 0.5481], ["N", 0.0, 0.5, 0.5341], ["N", 0.1667, 0.8333, 0.5341], ["N", 0.0, 0.0, 0.5341], ["N", 0.1667, 0.3333, 0.5341], ["N", 0.3333, 0.6667, 0.5341], ["N", 0.3333, 0.1667, 0.5341], ["N", 0.5, 0.5, 0.5341], ["N", 0.6667, 0.8333, 0.5341], ["N", 0.5, 0.0, 0.5341], ["N", 0.6667, 0.3333, 0.5341], ["N", 0.8333, 0.6667, 0.5341], ["N", 0.8333, 0.1667, 0.5341], ["Ga", 0.0, 0.5, 0.492], ["Ga", 0.1667, 0.8333, 0.492], ["Ga", 0.0, 0.0, 0.492], ["Ga", 0.1667, 0.3333, 0.492], ["Ga", 0.3333, 0.6667, 0.492], ["Ga", 0.3333, 0.1667, 0.492], ["Ga", 0.5, 0.5, 0.492], ["Ga", 0.6667, 0.8333, 0.492], ["Ga", 0.5, 0.0, 0.492], ["Ga", 0.6667, 0.3333, 0.492], ["Ga", 0.8333, 0.6667, 0.492], ["Ga", 0.8333, 0.1667, 0.492], ["N", 0.1667, 0.6667, 0.4782], ["N", 0.3333, 1.0, 0.4782], ["N", 0.1667, 0.1667, 0.4782], ["N", 0.3333, 0.5, 0.4782], ["N", 0.5, 0.8333, 0.4782], ["N", 0.5, 0.3333, 0.4782], ["N", 0.6667, 0.6667, 0.4782], ["N", 0.8333, 1.0, 0.4782], ["N", 0.6667, 0.1667, 0.4782], ["N", 0.8333, 0.5, 0.4782], ["N", 0.0, 0.8333, 0.4782], ["N", 1.0, 0.3333, 0.4782], ["Ga", 0.1667, 0.6667, 0.4361], ["Ga", 0.3333, 1.0, 0.4361], ["Ga", 0.1667, 0.1667, 0.4361], ["Ga", 0.3333, 0.5, 0.4361], ["Ga", 0.5, 0.8333, 0.4361], ["Ga", 0.5, 0.3333, 0.4361], ["Ga", 0.6667, 0.6667, 0.4361], ["Ga", 0.8333, 1.0, 0.4361], ["Ga", 0.6667, 0.1667, 0.4361], ["Ga", 0.8333, 0.5, 0.4361], ["Ga", 0.0, 0.8333, 0.4361], ["Ga", 1.0, 0.3333, 0.4361], ["N", 0.0, 0.5, 0.4223], ["N", 0.1667, 0.8333, 0.4223], ["N", 0.0, 0.0, 0.4223], ["N", 0.1667, 0.3333, 0.4223], ["N", 0.3333, 0.6667, 0.4223], ["N", 0.3333, 0.1667, 0.4223], ["N", 0.5, 0.5, 0.4223], ["N", 0.6667, 0.8333, 0.4223], ["N", 0.5, 0.0, 0.4223], ["N", 0.6667, 0.3333, 0.4223], ["N", 0.8333, 0.6667, 0.4223], ["N", 0.8333, 0.1667, 0.4223], ["Ga", 0.0, 0.5, 0.3802], ["Ga", 0.1667, 0.8333, 0.3802], ["Ga", 0.0, 0.0, 0.3802], ["Ga", 0.1667, 0.3333, 0.3802], ["Ga", 0.3333, 0.6667, 0.3802], ["Ga", 0.3333, 0.1667, 0.3802], ["Ga", 0.5, 0.5, 0.3802], ["Ga", 0.6667, 0.8333, 0.3802], ["Ga", 0.5, 0.0, 0.3802], ["Ga", 0.6667, 0.3333, 0.3802], ["Ga", 0.8333, 0.6667, 0.3802], ["Ga", 0.8333, 0.1667, 0.3802], ["N", 0.1667, 0.6667, 0.3664], ["N", 0.3333, 1.0, 0.3664], ["N", 0.1667, 0.1667, 0.3664], ["N", 0.3333, 0.5, 0.3664], ["N", 0.5, 0.8333, 0.3664], ["N", 0.5, 0.3333, 0.3664], ["N", 0.6667, 0.6667, 0.3664], ["N", 0.8333, 1.0, 0.3664], ["N", 0.6667, 0.1667, 0.3664], ["N", 0.8333, 0.5, 0.3664], ["N", 0.0, 0.8333, 0.3664], ["N", 1.0, 0.3333, 0.3664], ["H", 0.3333, 1.0, 0.3445], ["H", 0.1667, 0.1667, 0.3445], ["H", 0.3333, 0.5, 0.3445], ["H", 0.5, 0.8333, 0.3445], ["H", 0.6667, 0.6667, 0.3445], ["H", 0.6667, 0.1667, 0.3445], ["H", 0.8333, 0.5, 0.3445], ["H", 0.0, 0.8333, 0.3445], ["H", 1.0, 0.3333, 0.3445], ["Ga", 0.9957, 0.4996, 0.001], ["Ga", 0.1676, 0.8365, 0.9999], ["Ga", 0.9929, 0.9981, 0.0011], ["Ga", 0.1636, 0.3318, 0.9983], ["Ga", 0.3289, 0.6624, 0.0009], ["Ga", 0.3285, 0.1621, 0.9982], ["Ga", 0.4953, 0.4968, 0.9984], ["Ga", 0.6641, 0.8278, 0.9996], ["Ga", 0.4996, 1.0, 0.0011], ["Ga", 0.6653, 0.3356, 0.0024], ["Ga", 0.8309, 0.6667, 0.0022], ["Ga", 0.8303, 0.1663, 0.9985], ["N", 0.1622, 0.6667, 0.0137], ["N", 0.3334, 0.0006, 0.0139], ["N", 0.1639, 0.1639, 0.0134], ["N", 0.3294, 0.4967, 0.0138], ["N", 0.4986, 0.8318, 0.0137], ["N", 0.4948, 0.329, 0.0131], ["N", 0.6624, 0.6618, 0.0142], ["N", 0.8269, 0.9987, 0.0139], ["N", 0.6659, 0.168, 0.0139], ["N", 0.8322, 0.501, 0.0153], ["N", 0.9992, 0.8333, 0.014], ["N", 0.9973, 0.3337, 0.013], ["Ga", 0.1662, 0.6669, 0.0558], ["Ga", 0.3335, 0.0008, 0.0557], ["Ga", 0.1669, 0.1668, 0.0553], ["Ga", 0.3327, 0.4991, 0.0554], ["Ga", 0.5002, 0.8331, 0.0557], ["Ga", 0.4983, 0.3326, 0.0554], ["Ga", 0.6653, 0.6658, 0.0559], ["Ga", 0.8321, 0.9999, 0.0557], ["Ga", 0.6672, 0.1667, 0.0559], ["Ga", 0.8337, 0.5004, 0.0567], ["Ga", 0.0005, 0.8337, 0.056], ["Ga", 0.0001, 0.3331, 0.0553], ["N", 0.0, 0.5, 0.0697], ["N", 0.1667, 0.8333, 0.0697], ["N", 0.0, 0.0, 0.0697], ["N", 0.1667, 0.3333, 0.0697], ["N", 0.3333, 0.6667, 0.0697], ["N", 0.3333, 0.1667, 0.0697], ["N", 0.5, 0.5, 0.0697], ["N", 0.6667, 0.8333, 0.0697], ["N", 0.5, 0.0, 0.0697], ["N", 0.6667, 0.3333, 0.0697], ["N", 0.8333, 0.6667, 0.0697], ["N", 0.8333, 0.1667, 0.0697], ["Ga", 0.0, 0.5, 0.1118], ["Ga", 0.1667, 0.8333, 0.1118], ["Ga", 0.0, 0.0, 0.1118], ["Ga", 0.1667, 0.3333, 0.1118], ["Ga", 0.3333, 0.6667, 0.1118], ["Ga", 0.3333, 0.1667, 0.1118], ["Ga", 0.5, 0.5, 0.1118], ["Ga", 0.6667, 0.8333, 0.1118], ["Ga", 0.5, 0.0, 0.1118], ["Ga", 0.6667, 0.3333, 0.1118], ["Ga", 0.8333, 0.6667, 0.1118], ["Ga", 0.8333, 0.1667, 0.1118], ["N", 0.1667, 0.6667, 0.1255], ["N", 0.3333, 1.0, 0.1255], ["N", 0.1667, 0.1667, 0.1255], ["N", 0.3333, 0.5, 0.1255], ["N", 0.5, 0.8333, 0.1255], ["N", 0.5, 0.3333, 0.1255], ["N", 0.6667, 0.6667, 0.1255], ["N", 0.8333, 1.0, 0.1255], ["N", 0.6667, 0.1667, 0.1255], ["N", 0.8333, 0.5, 0.1255], ["N", 0.0, 0.8333, 0.1255], ["N", 1.0, 0.3333, 0.1255], ["Ga", 0.1667, 0.6667, 0.1677], ["Ga", 0.3333, 1.0, 0.1677], ["Ga", 0.1667, 0.1667, 0.1677], ["Ga", 0.3333, 0.5, 0.1677], ["Ga", 0.5, 0.8333, 0.1677], ["Ga", 0.5, 0.3333, 0.1677], ["Ga", 0.6667, 0.6667, 0.1677], ["Ga", 0.8333, 1.0, 0.1677], ["Ga", 0.6667, 0.1667, 0.1677], ["Ga", 0.8333, 0.5, 0.1677], ["Ga", 0.0, 0.8333, 0.1677], ["Ga", 1.0, 0.3333, 0.1677], ["N", 0.0, 0.5, 0.1814], ["N", 0.1667, 0.8333, 0.1814], ["N", 0.0, 0.0, 0.1814], ["N", 0.1667, 0.3333, 0.1814], ["N", 0.3333, 0.6667, 0.1814], ["N", 0.3333, 0.1667, 0.1814], ["N", 0.5, 0.5, 0.1814], ["N", 0.6667, 0.8333, 0.1814], ["N", 0.5, 0.0, 0.1814], ["N", 0.6667, 0.3333, 0.1814], ["N", 0.8333, 0.6667, 0.1814], ["N", 0.8333, 0.1667, 0.1814], ["Ga", 0.0, 0.5, 0.2235], ["Ga", 0.1667, 0.8333, 0.2235], ["Ga", 0.0, 0.0, 0.2235], ["Ga", 0.1667, 0.3333, 0.2235], ["Ga", 0.3333, 0.6667, 0.2235], ["Ga", 0.3333, 0.1667, 0.2235], ["Ga", 0.5, 0.5, 0.2235], ["Ga", 0.6667, 0.8333, 0.2235], ["Ga", 0.5, 0.0, 0.2235], ["Ga", 0.6667, 0.3333, 0.2235], ["Ga", 0.8333, 0.6667, 0.2235], ["Ga", 0.8333, 0.1667, 0.2235], ["N", 0.1667, 0.6667, 0.2373], ["N", 0.3333, 1.0, 0.2373], ["N", 0.1667, 0.1667, 0.2373], ["N", 0.3333, 0.5, 0.2373], ["N", 0.5, 0.8333, 0.2373], ["N", 0.5, 0.3333, 0.2373], ["N", 0.6667, 0.6667, 0.2373], ["N", 0.8333, 1.0, 0.2373], ["N", 0.6667, 0.1667, 0.2373], ["N", 0.8333, 0.5, 0.2373], ["N", 0.0, 0.8333, 0.2373], ["N", 1.0, 0.3333, 0.2373], ["H", 0.3333, 1.0, 0.2593], ["H", 0.1667, 0.1667, 0.2593], ["H", 0.3333, 0.5, 0.2593], ["H", 0.5, 0.8333, 0.2593], ["H", 0.6667, 0.6667, 0.2593], ["H", 0.6667, 0.1667, 0.2593], ["H", 0.8333, 0.5, 0.2593], ["H", 0.0, 0.8333, 0.2593], ["H", 1.0, 0.3333, 0.2593], ["Mg", 0.5914, 0.3669, 0.9053], ["O", 0.6445, 0.4572, 0.8667], ["O", 0.3112, 0.9029, 0.8994], ["O", 0.6704, 0.348, 0.6431], ["Si", 0.0587, 0.6149, 0.7257], ["Mg", 0.5067, 0.8305, 0.6631], ["O", 0.1491, 0.3048, 0.9598], ["O", 0.1041, 0.3512, 0.8051], ["Mg", 0.2068, 0.8937, 0.7189], ["O", 0.412, 0.6162, 0.8566], ["Mg", 0.7257, 0.3789, 0.8399], ["O", 0.7052, 0.362, 0.9626], ["Mg", 0.4958, 0.8307, 0.9484], ["O", 0.7453, 0.5356, 0.8102], ["O", 0.493, 0.4967, 0.6432], ["O", 0.9407, 0.4567, 0.8465], ["Si", 0.9922, 0.0012, 0.8954], ["O", 0.22, 0.7199, 0.7143], ["O", 0.8109, 0.8264, 0.6845], ["O", 0.9652, 0.977, 0.9617], ["Mg", 0.8041, 0.628, 0.8847], ["Mg", 0.3704, 0.7572, 0.8791], ["Mg", 0.9182, 0.2995, 0.8215], ["Mg", 0.6728, 0.1829, 0.9437], ["Si", 0.6826, 0.1222, 0.7157], ["O", 0.7775, 0.4759, 0.751], ["Si", 0.0342, 0.6245, 0.8417], ["O", 0.0138, 0.8741, 0.9083], ["O", 0.5146, 0.0075, 0.9609], ["O", 0.7425, 0.773, 0.8391], ["O", 0.6888, 0.6867, 0.906], ["O", 0.827, 0.1688, 0.9591], ["O", 0.9074, 0.9244, 0.74], ["O", 0.7796, 0.3108, 0.796], ["O", 0.6747, 0.8913, 0.6415], ["Mg", 0.8367, 0.0203, 0.668], ["O", 0.4749, 0.7452, 0.9118], ["O", 0.325, 0.3311, 0.8422], ["Mg", 0.5059, 0.737, 0.8234], ["O", 0.3211, 0.6752, 0.962], ["Mg", 0.0319, 0.3365, 0.6594], ["O", 0.8961, 0.0263, 0.7912], ["O", 0.33, 0.6734, 0.6439], ["O", 0.0202, 0.7219, 0.7428], ["O", 0.8438, 0.2273, 0.7261], ["Si", 0.3303, 0.1971, 0.8269], ["Mg", 0.8879, 0.9776, 0.8331], ["O", 0.3226, 0.1055, 0.8562], ["O", 0.0328, 0.0243, 0.862], ["Si", 0.7146, 0.6645, 0.8129], ["Si", 0.6637, 0.4838, 0.7291], ["Mg", 0.3083, 0.0647, 0.7773], ["O", 0.3418, 0.9133, 0.7801], ["O", 0.5198, 0.3538, 0.7429], ["O", 0.05, 0.8679, 0.6909], ["O", 0.62, 0.1693, 0.8475], ["O", 0.3253, 0.6351, 0.7999], ["Mg", 0.8529, 0.346, 0.7576], ["O", 0.8449, 0.9807, 0.907], ["Si", 0.6534, 0.0444, 0.8414], ["Si", 0.3321, 0.9909, 0.6551], ["O", 0.8841, 0.6942, 0.6454], ["Mg", 0.4708, 0.0711, 0.8772], ["O", 0.802, 0.498, 0.9155], ["O", 0.4823, 0.005, 0.6426], ["O", 0.3477, 0.9962, 0.689], ["Mg", 0.0785, 0.077, 0.7236], ["O", 0.5448, 0.1755, 0.9132], ["Mg", 0.3127, 0.3116, 0.9417], ["Mg", 0.1659, 0.6811, 0.9469], ["Mg", 0.1522, 0.6373, 0.6676], ["O", 0.4573, 0.2351, 0.8045], ["Mg", 0.4887, 0.4959, 0.8685], ["O", 0.6294, 0.2037, 0.6944], ["O", 0.2554, 0.0747, 0.7373], ["O", 0.845, 0.1845, 0.6449], ["Mg", 0.2521, 0.7602, 0.8055], ["Mg", 0.5325, 0.6374, 0.7627], ["O", 0.1891, 0.3333, 0.6412], ["Mg", 0.3151, 0.6108, 0.7152], ["Mg", 0.6581, 0.8026, 0.7107], ["O", 0.4065, 0.372, 0.9031], ["O", 0.9922, 0.9771, 0.6438], ["O", 0.3539, 0.5194, 0.7459], ["O", 0.9727, 0.5634, 0.6963], ["Mg", 0.5237, 0.6156, 0.9319], ["O", 0.1829, 0.8532, 0.9596], ["O", 0.2032, 0.8426, 0.6431], ["Si", 0.8175, 0.899, 0.7689], ["Mg", 0.812, 0.81, 0.9393], ["Mg", 0.6662, 0.1748, 0.6557], ["O", 0.0289, 0.1604, 0.6892], ["O", 0.5691, 0.9313, 0.8677], ["Mg", 0.4443, 0.168, 0.7146], ["Mg", 0.6542, 0.8357, 0.8907], ["Mg", 0.0878, 0.1842, 0.7865], ["O", 0.6772, 0.6376, 0.7346], ["O", 0.1722, 0.4675, 0.6893], ["Mg", 0.2009, 0.4857, 0.7729], ["O", 0.6545, 0.8502, 0.7593], ["O", 0.8242, 0.6495, 0.9617], ["Mg", 0.3333, 0.3381, 0.7325], ["Mg", 0.0458, 0.3101, 0.7176], ["O", 0.4733, 0.4711, 0.96], ["O", 0.3089, 0.1389, 0.9576], ["Mg", 0.5337, 0.3825, 0.6674], ["O", 0.1347, 0.2502, 0.7468], ["Si", 0.8289, 0.5123, 0.9493], ["O", 0.9984, 0.4915, 0.6435], ["O", 0.0548, 0.4914, 0.7464], ["Mg", 0.1468, 0.8674, 0.8759], ["O", 0.1189, 0.1402, 0.9121], ["O", 0.6767, 0.9913, 0.6972], ["O", 0.9816, 0.5314, 0.9599], ["O", 0.6455, 0.7953, 0.9604], ["O", 0.5848, 0.9397, 0.8136], ["Mg", 0.198, 0.1918, 0.6657], ["Mg", 0.3493, 0.5184, 0.6629], ["O", 0.4774, 0.6915, 0.6923], ["Mg", 0.9074, 0.6355, 0.7796], ["O", 0.0476, 0.6615, 0.8071], ["Mg", 0.2736, 0.4783, 0.829], ["Mg", 0.6294, 0.3539, 0.7837], ["O", 0.6889, 0.4813, 0.6952], ["Mg", 0.2572, 0.2203, 0.8799], ["Si", 0.9387, 0.8385, 0.6648], ["O", 0.3636, 0.2885, 0.6925], ["O", 0.8207, 0.7649, 0.7858], ["Mg", 0.8366, 0.5036, 0.6656], ["Mg", 0.5342, 0.9592, 0.7745], ["Mg", 0.9783, 0.1504, 0.943], ["Mg", 0.3816, 0.0247, 0.936], ["O", 0.5564, 0.6088, 0.8025], ["O", 0.1965, 0.1106, 0.8053], ["O", 0.318, 0.1237, 0.6424], ["O", 0.204, 0.7143, 0.8508], ["O", 0.5781, 0.0873, 0.7429], ["O", 0.9724, 0.7048, 0.8607], ["Mg", 0.1228, 0.9793, 0.9441], ["O", 0.8221, 0.1102, 0.8414], ["Mg", 0.8879, 0.7606, 0.7195]]}, "definitions": "The barrier for holes is the channel's valence edge less the insulator's, and that for electrons is the insulator's conduction edge less the channel's. By our own rule, the glass's valence edge passes over one filled level for every 20 anions, which in oxides usually puts it 0.2 to 0.7 eV under the highest, and with nitrogen can put it further. Its conduction edge passes over up to as many empty levels that are spread over fewer than ten atoms.", "run_times": ["r²SCAN and HSE06 on the channel's crystal (4 atoms): 11 s on 16 vCPUs (Intel Xeon).", "melt, quench and vibrations of the glass with PET-MAD, 6 runs (132 atoms): 2,830 to 3,625 s each on 4 vCPUs (AMD EPYC).", "r²SCAN relaxation of the glass in the DFT code, 6 runs (132 atoms): 139 to 285 s each on 16 vCPUs (AMD EPYC, Intel Xeon).", "levels of the glass in the DFT code, once with HSE06 and twice with dielectric-dependent PBE0, 6 runs (132 atoms): 309 to 537 s each on 16 vCPUs (AMD EPYC, Intel Xeon).", "melt and quench of the insulator on the channel with PET-MAD, 10 runs (309 atoms): 783 to 2,295 s each on 16 vCPUs (AMD EPYC, Intel Xeon).", "r²SCAN relaxation of the stack in the DFT code, 10 runs (399 atoms): 324 to 617 s each on 16 vCPUs (AMD EPYC, Intel Xeon)."]}